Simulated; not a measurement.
{"formula": "TiVMoO6", "space_group": "P4_2nm", "property": "magnetic ordering temperature, exchange couplings and magnons", "method": {"name": "r²SCAN+U (U = 1.4 eV on Ti, 1 eV on V and 2.7 eV on Mo) fit to collinear orders' energies, with a classical Monte Carlo", "program": "The DFT code and UppASD 6.0.2", "known_error": "On oxides and fluorides with a U it was mostly too low, and came within a quarter of the measured ordering temperature for 7 of 9 in our first test but only 1 of 11 in a second, where it gave 0.1 to 2 times the measured one, and it was far too high for a ferromagnetic iodide."}, "notes": ["The couplings are from the energies of collinear orders, with the relaxed crystal held. 21 runs were made, in cells of up to 36 atoms. The k-meshes have 60 to 100 points.", "The magnons are from linear spin-wave theory without anisotropy.", "The Curie–Weiss temperature is much rougher than an ordering temperature, and can have the wrong sign where couplings compete.", "A coupling's neighbours are the number of such pairs that an atom of its first site has, on average.", "With a U the couplings and magnons may still be too strong. Classical spins order too low, which can hide that in the temperature.", "The remaining notes are on the crystal's structure and ground state.", "The gap in r²SCAN+U may be too narrow, but a U on Mo or W can also open a gap in a crystal that is really a metal.", "r²SCAN+U can choose the wrong magnetic order, or give one to a crystal that really has none."], "values": {"neel_temperature_K": 97, "mean_field_temperature_K": 178, "curie_weiss_temperature_K": 73, "model_keeps_the_order": true, "magnon_bandwidth_meV": 124, "fastest_magnon_speed_km_per_s": 9.4, "slowest_magnon_speed_km_per_s": 6.3, "mean_spins_with_what_they_induce_μB": {"V": 2.0, "Mo": 1.0}, "chief_couplings": [{"pair": "V–Mo", "distance_Å": 3.01, "neighbours": 1, "spins": "opposed", "J_meV": -17.8}, {"pair": "V–Mo", "distance_Å": 3.6, "neighbours": 2, "spins": "parallel", "J_meV": 12.5}, {"pair": "V–Mo", "distance_Å": 3.6, "neighbours": 2, "spins": "parallel", "J_meV": 4.7}, {"pair": "V–Mo", "distance_Å": 5.49, "neighbours": 4, "spins": "opposed", "J_meV": 0.37}, {"pair": "V–Mo", "distance_Å": 6.1, "neighbours": 1, "spins": "opposed", "J_meV": -0.8}, {"pair": "V–Mo", "distance_Å": 7.16, "neighbours": 2, "spins": "opposed", "J_meV": 0.5}, {"pair": "V–V", "distance_Å": 4.59, "neighbours": 4, "spins": "parallel", "J_meV": 0.6}, {"pair": "V–V", "distance_Å": 5.59, "neighbours": 8, "spins": "opposed", "J_meV": 0.6}, {"pair": "V–V", "distance_Å": 6.5, "neighbours": 2, "spins": "parallel", "J_meV": -0.7}, {"pair": "Mo–Mo", "distance_Å": 4.59, "neighbours": 4, "spins": "parallel", "J_meV": 0.11}, {"pair": "Mo–Mo", "distance_Å": 5.59, "neighbours": 8, "spins": "opposed", "J_meV": 0.18}, {"pair": "Mo–Mo", "distance_Å": 6.5, "neighbours": 2, "spins": "parallel", "J_meV": -2.3}]}, "structure": {"cell": {"a": 4.593, "c": 9.11}, "sites": [["Ti", "2a", 0, 0, 0], ["V", "2a", 0, 0, 0.3391], ["Mo", "2a", 0, 0, 0.6692], ["O", "4c", 0.1965, 0.1965, 0.8437], ["O", "4c", 0.2014, 0.2014, 0.5073], ["O", "4c", 0.2053, 0.2053, 0.1731]], "relaxed_in": "r²SCAN+U (U = 1.4 eV on Ti, 1 eV on V and 2.7 eV on Mo)", "starting_structure": "a calculated one from the Alexandria database"}, "ground_state": {"method": "r²SCAN+U", "program": "dft", "energy_above_hull_meV_per_atom": 29, "magnetic_order": "antiferromagnetic"}, "notes_on_the_results": {"notes": ["They are fitted to E = −Σ J e·e over pairs of unit vectors, so a positive J favours parallel spins. There are 14 couplings, out to 7.2 Å, which take in those of longer bonds. The fit has no separate term for 2 bonds within that reach. The fit misses the energies by 0.12 meV per spin, where those energies span 51 meV per spin.", "All of one atom's couplings add up to: V +46.9, Mo +45.0 meV. In such a sum each counts as positive where it favours this order. In the model, parallel spins lie 13 meV per spin above this order, with the structure held.", "In the model this order is stable against every small turn, so no spiral, canting or other order lies lower.", "With the same couplings, quantum spins that all had one S would have mean-field and Curie–Weiss temperatures (S + 1)/S times as large as these classical ones. But the model's moments differ in size, and if the real spins do too, no such factor holds."]}, "run_times": {"this_property": ["r²SCAN+U single point, 5 runs (18 atoms, 100 k-points, spin-polarised): 34 to 52 s each on 4 vCPUs (AMD EPYC), summing to 3.5 min.", "r²SCAN+U single point, 16 runs (36 atoms, spin-polarised): from 26 s (75 k-points) to 2.1 min (60 k-points) on 16 vCPUs (AMD EPYC), summing to 13 min.", "UppASD, classical Heisenberg Monte Carlo temperature scan with the model's ground state and spin waves (4 spins and 52 couplings per cell, supercells of some thousands of spins): 35 s on 16 vCPUs (AMD EPYC).", "Together these used 3.9 vCPU-hours."]}}